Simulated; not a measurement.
{"formula": "ZrCuGa", "space_group": "P6_3/mmc", "property": "surface energy and work function", "of": {"face": "(1 0 -1 0)", "termination": "CuGa, with 2 Zr at 1.21 Å beneath it as cut"}, "method": {"name": "r²SCAN on a slab", "program": "dft", "known_error": "In our r²SCAN tests, work functions were 0.2 eV too low on average and up to 0.7 (37 faces of 16 crystals), and five elements' mean surface energies within 21% of measurement; compounds' are untested."}, "notes": ["The surface stress is rough: in our test on one face of a metal, it went from 0.8 to 1.9 N/m with the mesh and the thickness.", "The cut breaks 14.7 Cu–Ga (2.42 Å), 14.7 Zr–Cu (2.91 Å) and 14.7 Zr–Ga (2.91 Å) bonds per nm², for the two new faces together.", "The slab is bare and stoichiometric. A learned potential (PET-OMat) chose its cut and starting positions, from which r²SCAN relaxed it, with its middle held. A reconstruction may have been missed, and no other thickness was tried.", "The remaining notes are on the crystal's structure and ground state.", "A real form can lie above another if it is made at high pressure or temperature. DFT can also misrank two forms, as r²SCAN puts rutile above anatase, and hcp Co above bcc."], "structure": {"cell": {"a": 4.2, "c": 6.464}, "sites": [["Zr", "2a", 0, 0, 0], ["Cu", "2c", "1/3", "2/3", 0.25], ["Ga", "2d", "1/3", "2/3", 0.75]], "relaxed_in": "r²SCAN", "starting_structure": "a calculated one from the Materials Project", "slab": {"atoms": 24, "thickness_A": 14.5, "surface_cell": {"a": 4.2, "b": 6.46, "gamma": 90.0}}}, "values": {"surface_energy_J_per_m2": 2.11, "work_function_eV": 4.88, "tensile_surface_stress_averaged_over_directions_N_per_m": 3.0, "outer_atoms_move_out_from_slab_middle_A": {"Cu": -0.03, "Ga": 0.04}}, "ground_state": {"method": "r²SCAN", "program": "dft", "energy_above_hull_meV_per_atom": 25, "magnetic_order": "none"}, "notes_on_the_results": {"notes": ["The remaining notes are on the crystal's structure and ground state.", "The crystal lies 25 meV per atom above another structure of this formula, one built by analogy with a form of ZrAuGa, in space group P-6m2."]}, "run_times": {"this_property": ["The learned potential PET-OMat, first guess at the structure, which DFT may not use (6 atoms): 7 s on 4 vCPUs (Intel Xeon).", "The learned potential PET-OMat, screening and relaxations of candidate slabs, 3 runs (at most 112 atoms): from 32 s (1 face) to 4.3 min (13 faces) on 16 vCPUs (AMD EPYC), summing to 6.0 min.", "r²SCAN relaxation in a fixed cell (30 atoms, 36 k-points, cell with vacuum, 6 steps): 5 s on one H100 GPU.", "r²SCAN relaxation in a fixed cell (12 atoms, 81 k-points, cell with vacuum, 8 steps): 31 s on 4 vCPUs (AMD EPYC 9R45).", "r²SCAN single point, 4 runs: from 8 s (6 atoms, 1,859 k-points) to 68 s (30 atoms, 78 k-points, cell with vacuum) on 4 vCPUs, summing to 2.4 min.", "r²SCAN relaxation in a fixed cell (24 atoms, 45 k-points, cell with vacuum, 5 steps): 4 s on one H100 GPU.", "r²SCAN relaxation in a fixed cell (24 atoms, 54 k-points, cell with vacuum, 5 steps): 2.5 min on 4 vCPUs (Intel Xeon Platinum 8375C).", "r²SCAN single point (24 atoms, 104 k-points, cell with vacuum): 35 s on 16 vCPUs (Intel Xeon 6975P-C).", "r²SCAN single point, 3 runs: from 53 s (6 atoms, 2,106 k-points) to 3.2 min (24 atoms, 117 k-points, cell with vacuum) on 4 vCPUs (Intel Xeon), summing to 5.3 min.", "Together these used 2.5 vCPU-hours and 9 s of an H100.", "These runs were for 4 cuts of its faces together."]}}